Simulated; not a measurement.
{"material": "Mg₂Au on AlN(0001)", "family": "contacts to nitride semiconductors", "design": {"semiconductor": "AlN", "face": "(0001)", "contact": "Mg2Au"}, "name": "Mg₂Au on AlN(0001)", "semiconductor": "AlN", "semiconductor_face": "(0001)", "contact": "Mg2Au", "contact_structure": "relaxed from COD 1510233", "contact_space_group": "Pnma", "spin": "none, so any magnetic order is left out", "terminating_element": null, "segregated_element": null, "method": "Periodic cells of alternating semiconductor and contact, each with two interfaces and its own orientation of the contact, which takes the strain. The learned potential PET-MAD chose each cell's endings and arrangement. Our DFT code then relaxed all but the semiconductor's middle in r²SCAN (PAW, 480 eV). A barrier joins r²SCAN's Fermi level to the bulk's HSE06 band edges through the electrostatic potential in that middle, with spin–orbit coupling in the valence edge. It is the named face's, and the interface energy is the mean of that face's and the opposite one's. The interface energy is against the bulk semiconductor and the strained contact, whose strain energy is the learned potential's, at the chemical potentials given, which are in the middle of any range that is left free, and against the pure element for any added atoms. That with no reservoir has each cell at the potentials that favour it least, of those that the two crystals allow. A relaxation has settled once its forces are under 0.12 eV/Å and the next step promises under 0.03 eV, or once they are under 0.35 eV/Å and two steps have gained under 0.03 eV.", "check_against_measurements": {"summary": "This method failed its comparison with measurements on such contacts. Against published electron barriers of 13 contacts on GaN and AlN, it was 1.16 eV off (root mean square), though studies of n-type and p-type layers differ by more than that among themselves. Within one study, the difference between two contacts was 1.00 eV off, which is worse than the 0.42 eV of predicting none. AlGaN₂, BN, most compounds and interface energies are unchecked. That comparison came before the search was made to favour stoichiometric faces, and a rerun of most of its cases was still worse than predicting none. The calculated gaps of GaN and AlN are 3.15 and 5.61 eV, against a measured 3.43 (Liu et al., MRS Proceedings) and 6.02 (Physical Review B 82, 075208, 2010). So these values are this method's, and aren't known to be a real contact's.", "properties": {}}, "notes": ["with one cell, the barrier is that of the arrangement found, and another search could give a different one", "on this polar face the barrier is rough, as the potential's slope in the semiconductor's middle is followed in a straight line to the face", "every interface is clean and at 0 K; the search lets the outer 3 to 4 Å of each crystal mix, which for a reactive metal can take up most or all of the contact, as that may be only 11 Å thick", "the search is short and can miss the lowest arrangement, and the barriers have no image lowering or band bending", "the k-mesh is shifted to leave out the zone's centre, so states at a band's very edge aren't sampled; a negative barrier means that the Fermi level lies in the band, and its size is rough", "VASP supplied the band edges' small steps from the k-mesh to the true extrema, and the spin–orbit shift", "in choosing the cells, any more or less N than a stoichiometric face has was priced at whichever end of the semiconductor's range of chemical potentials favours it least", "the search could add or remove outer atoms, so the element that meets the contact needn't be the one that usually ends this face"], "electron_barrier_eV": 2.38, "hole_barrier_eV": 3.23, "hse06_band_gap_eV": 5.61, "interface_energy_J_per_m2": 1.82, "interface_energy_with_no_reservoir_J_per_m2": 1.95, "values_are": "means over the cells", "cells_without_a_result": 0, "barrier_standard_error_eV": 0.27, "barrier_standard_error_is": "from the 0.27 eV by which such a contact's cells usually scatter", "chemical_potentials_against_the_elements_eV": {"Al": -1.63, "N": -1.63, "Mg": -0.39, "Au": -0.78}, "cells": [{"contact_face": "(100)", "contact_strains_percent": [4.4, -3.9], "area_angstrom2": 75.2, "formula": "Al81Au20Mg43N81", "electron_barrier_eV": 2.38, "hole_barrier_eV": 3.23, "interface_energy_J_per_m2": 1.82, "rough_electron_barrier_at_the_opposite_face_eV": 1.7, "k_mesh": [4, 4, 1], "largest_force_eV_per_angstrom": 0.095, "relaxation_settled": true, "thickest_mixed_layer_angstrom": 0.0, "contact_atoms": 63, "contact_atoms_over_3.6_angstrom_from_the_semiconductors": 46, "structure_from_the_learned_potential": {"lattice_angstrom": [[9.318, 0.0, 0.0], [-4.659, 8.069, 0.0], [0.726, 5.191, 38.986]], "species": ["Mg", "Mg", "Mg", "Mg", "Au", "Au", "Au", "Au", "Mg", "Mg", "Mg", "Mg", "Mg", "Mg", "Mg", "Mg", "N", "N", "N", "N", "N", "N", "N", "N", "N", "Al", "Al", "Al", "Al", "Al", "Al", "Al", "Al", "Al", "N", "N", "N", "N", "N", "N", "N", "N", "N", "Al", "Al", "Al", "Al", "Al", "Al", "Al", "Al", "Al", "N", "N", "N", "N", "N", "N", "N", "N", "N", "Al", "Al", "Al", "Al", "Al", "Al", "Al", "Al", "Al", "N", "N", "N", "N", "N", "N", "N", "N", "N", "Al", "Al", "Al", "Al", "Al", "Al", "Al", "Al", "Al", "N", "N", "N", "N", "N", "N", "N", "N", "N", "Al", "Al", "Al", "Al", "Al", "Al", "Al", "Al", "Al", "N", "N", "N", "N", "N", "N", "N", "N", "N", "Al", "Al", "Al", "Al", "Al", "Al", "Al", "Al", "Al", "N", "N", "N", "N", "N", "N", "N", "N", "N", "Al", "Al", "Al", "Al", "Al", "Al", "Al", "Al", "Al", "N", "N", "N", "N", "N", "N", "N", "N", "N", "Al", "Al", "Al", "Al", "Al", "Al", "Al", "Al", "Al", "N", "N", "N", "N", "N", "N", "N", "N", "N", "Al", "Al", "Al", "Al", "Al", "Al", "Al", "Al", "Al", "Au", "Au", "Au", "Mg", "Au", "Mg", "Mg", "Mg", "Mg", "Mg", "Mg", "Mg", "Mg", "Au", "Au", "Au", "Au", "Mg", "Mg", "Mg", "Mg", "Mg", "Mg", "Mg", "Mg", "Mg", "Mg", "Au", "Au", "Au", "Au", "Mg", "Mg", "Mg", "Mg", "Mg", "Mg", "Mg", "Mg", "Au", "Au", "Au", "Au", "Mg", "Mg", "Mg", "Mg"], "cartesian_positions_angstrom": [[6.743, 2.248, -14.849], [3.124, 2.337, -14.735], [2.639, 7.396, -14.649], [-2.322, 7.552, -14.268], [-2.086, 4.806, -13.935], [2.542, 4.863, -13.907], [0.062, 0.875, -13.983], [4.913, 0.352, -13.753], [0.225, 3.454, -13.37], [4.661, 6.332, -12.242], [6.206, 3.541, -11.842], [3.123, 3.549, -11.734], [1.468, 6.335, -11.89], [7.657, 0.933, -11.885], [-1.47, 6.291, -11.781], [1.607, 0.919, -11.773], [-3.093, 5.37, -10.381], [3.1, 5.367, -10.359], [-0.001, 5.458, -10.376], [7.694, 2.648, -10.387], [1.614, 2.65, -10.365], [0.003, -0.003, -10.381], [4.656, 2.761, -10.353], [1.61, 8.039, -10.343], [-1.61, 8.037, -10.315], [-1.515, 4.452, -9.696], [1.51, 4.473, -9.69], [-0.013, 1.826, -9.701], [4.668, 4.521, -9.623], [6.159, 1.763, -9.66], [3.16, 1.759, -9.638], [0.009, 7.238, -9.651], [3.131, 7.154, -9.64], [-3.134, 7.149, -9.623], [-1.546, 4.477, -7.821], [1.544, 4.479, -7.816], [-0.003, 1.797, -7.824], [4.662, 4.492, -7.77], [6.199, 1.788, -7.791], [3.119, 1.788, -7.778], [0.002, 7.184, -7.784], [3.115, 7.168, -7.778], [-3.115, 7.164, -7.768], [-0.001, 5.383, -7.176], [7.761, 2.686, -7.179], [1.552, 2.688, -7.179], [3.098, 5.376, -7.16], [-3.097, 5.373, -7.153], [4.66, 2.693, -7.15], [1.556, 8.068, -7.157], [-1.554, 8.066, -7.154], [-0.002, 0.006, -7.159], [-0.0, 0.003, -5.284], [-1.552, 2.689, -5.297], [-3.101, 5.376, -5.28], [3.105, -0.002, -5.28], [1.551, 2.689, -5.296], [-0.001, 5.378, -5.295], [6.213, -0.001, -5.282], [4.659, 2.689, -5.277], [3.102, 5.377, -5.284], [3.106, 7.172, -4.667], [6.214, 1.793, -4.667], [4.658, 4.483, -4.666], [-3.106, 7.172, -4.667], [-0.0, 1.794, -4.669], [-1.551, 4.48, -4.668], [0.0, 7.171, -4.668], [3.104, 1.793, -4.668], [1.55, 4.481, -4.67], [3.106, 7.173, -2.781], [6.212, 1.793, -2.781], [4.659, 4.483, -2.781], [-3.106, 7.173, -2.781], [0.0, 1.793, -2.781], [-1.553, 4.483, -2.781], [0.0, 7.173, -2.781], [3.106, 1.793, -2.781], [1.553, 4.483, -2.781], [0.0, 0.0, -2.193], [-1.553, 2.69, -2.193], [-3.106, 5.38, -2.193], [3.106, 0.0, -2.193], [1.553, 2.69, -2.193], [0.0, 5.38, -2.193], [6.212, 0.0, -2.193], [4.659, 2.69, -2.193], [3.106, 5.38, -2.193], [0.0, 0.0, -0.294], [-1.553, 2.69, -0.294], [-3.106, 5.38, -0.294], [3.106, 0.0, -0.294], [1.553, 2.69, -0.294], [0.0, 5.38, -0.294], [6.212, 0.0, -0.294], [4.659, 2.69, -0.294], [3.106, 5.38, -0.294], [3.106, 7.173, 0.294], [6.212, 1.793, 0.294], [4.659, 4.483, 0.294], [-3.106, 7.173, 0.294], [0.0, 1.793, 0.294], [-1.553, 4.483, 0.294], [0.0, 7.173, 0.294], [3.106, 1.793, 0.294], [1.553, 4.483, 0.294], [3.106, 7.173, 2.193], [6.212, 1.793, 2.193], [4.659, 4.483, 2.193], [-3.106, 7.173, 2.193], [0.0, 1.793, 2.193], [-1.553, 4.483, 2.193], [0.0, 7.173, 2.193], [3.106, 1.793, 2.193], [1.553, 4.483, 2.193], [0.0, 0.0, 2.781], [-1.553, 2.69, 2.781], [-3.106, 5.38, 2.781], [3.106, 0.0, 2.781], [1.553, 2.69, 2.781], [0.0, 5.38, 2.781], [6.212, 0.0, 2.781], [4.659, 2.69, 2.781], [3.106, 5.38, 2.781], [-0.005, 0.003, 4.69], [-1.552, 2.683, 4.687], [-3.113, 5.377, 4.693], [3.106, 0.007, 4.692], [1.553, 2.69, 4.696], [0.006, 5.376, 4.692], [6.218, 0.003, 4.691], [4.658, 2.689, 4.697], [3.106, 5.381, 4.697], [3.107, 7.173, 5.267], [6.212, 1.795, 5.267], [4.651, 4.478, 5.27], [-3.111, 7.178, 5.243], [0.001, 1.794, 5.266], [-1.552, 4.476, 5.239], [0.005, 7.176, 5.242], [3.105, 1.802, 5.273], [1.561, 4.479, 5.271], [-3.111, 7.18, 7.148], [0.006, 7.178, 7.146], [-1.552, 4.476, 7.14], [4.647, 4.476, 7.206], [3.107, 1.806, 7.206], [0.001, 1.794, 7.189], [3.108, 7.174, 7.194], [6.214, 1.795, 7.19], [1.566, 4.477, 7.207], [6.221, 5.385, 7.674], [3.107, -0.006, 7.693], [9.324, 0.002, 7.741], [6.207, -0.0, 7.739], [-1.551, 2.698, 7.742], [4.67, 2.682, 7.775], [-0.008, 5.384, 7.679], [1.542, 2.682, 7.776], [3.107, 5.393, 7.773], [-3.083, 5.394, 9.575], [-1.556, 8.044, 9.6], [-4.634, 8.06, 9.673], [1.527, 8.058, 9.67], [-1.552, 2.722, 9.67], [4.686, 2.674, 9.758], [-0.027, 5.392, 9.579], [1.526, 2.675, 9.757], [3.105, 5.409, 9.771], [-3.083, 7.155, 10.223], [-1.558, 4.517, 10.233], [-0.027, 7.155, 10.223], [3.104, 1.749, 10.251], [-0.072, 1.758, 10.344], [3.104, 7.262, 10.321], [4.709, 4.504, 10.221], [6.285, 1.755, 10.335], [1.501, 4.503, 10.223], [7.766, 0.889, 12.585], [3.11, 0.527, 12.513], [5.895, 5.191, 12.437], [-1.539, 3.45, 13.339], [0.344, 5.176, 12.451], [0.864, 7.723, 13.228], [-3.955, 7.737, 13.256], [4.712, 2.669, 12.963], [1.511, 2.656, 13.014], [3.111, 5.353, 12.8], [-1.546, 6.49, 14.432], [3.118, 1.092, 16.314], [7.778, -0.825, 15.063], [3.124, 3.553, 15.21], [-1.577, 3.973, 16.141], [0.66, 7.413, 16.131], [-3.741, 7.394, 16.209], [0.834, 4.921, 15.086], [5.372, 4.951, 15.048], [6.212, 1.791, 15.618], [-0.013, 1.782, 15.813], [1.543, 3.645, 17.613], [4.881, 3.627, 17.578], [3.2, 6.827, 17.912], [-1.491, 6.396, 17.518], [3.206, 4.539, 19.861], [-1.422, 3.922, 18.885], [3.22, 1.935, 19.141], [7.835, 1.317, 19.44], [0.823, 5.711, 19.356], [5.597, 5.661, 19.296], [0.702, 8.411, 18.732], [-3.639, 8.398, 18.858], [0.856, 2.81, 20.632], [5.568, 2.84, 20.584], [2.942, 7.198, 20.975], [-1.495, 6.782, 20.612], [3.357, 1.307, 21.907], [7.812, 1.667, 22.29], [3.173, 3.846, 22.319], [-1.566, 4.233, 21.647], [0.962, 8.169, 22.795], [-3.799, 8.24, 21.934], [0.869, 5.446, 22.261], [5.393, 5.557, 22.271], [1.013, 2.316, 23.759], [5.508, 2.972, 23.849]]}, "structure_relaxed_in_r2scan": {"lattice_angstrom": [[9.318, 0.0, 0.0], [-4.659, 8.069, 0.0], [0.88, 4.878, 38.963]], "species": ["Mg", "Mg", "Mg", "Mg", "Au", "Au", "Au", "Au", "Mg", "Mg", "Mg", "Mg", "Mg", "Mg", "Mg", "Mg", "N", "N", "N", "N", "N", "N", "N", "N", "N", "Al", "Al", "Al", "Al", "Al", "Al", "Al", "Al", "Al", "N", "N", "N", "N", "N", "N", "N", "N", "N", "Al", "Al", "Al", "Al", "Al", "Al", "Al", "Al", "Al", "N", "N", "N", "N", "N", "N", "N", "N", "N", "Al", "Al", "Al", "Al", "Al", "Al", "Al", "Al", "Al", "N", "N", "N", "N", "N", "N", "N", "N", "N", "Al", "Al", "Al", "Al", "Al", "Al", "Al", "Al", "Al", "N", "N", "N", "N", "N", "N", "N", "N", "N", "Al", "Al", "Al", "Al", "Al", "Al", "Al", "Al", "Al", "N", "N", "N", "N", "N", "N", "N", "N", "N", "Al", "Al", "Al", "Al", "Al", "Al", "Al", "Al", "Al", "N", "N", "N", "N", "N", "N", "N", "N", "N", "Al", "Al", "Al", "Al", "Al", "Al", "Al", "Al", "Al", "N", "N", "N", "N", "N", "N", "N", "N", "N", "Al", "Al", "Al", "Al", "Al", "Al", "Al", "Al", "Al", "N", "N", "N", "N", "N", "N", "N", "N", "N", "Al", "Al", "Al", "Al", "Al", "Al", "Al", "Al", "Al", "Au", "Au", "Au", "Mg", "Au", "Mg", "Mg", "Mg", "Mg", "Mg", "Mg", "Mg", "Mg", "Au", "Au", "Au", "Au", "Mg", "Mg", "Mg", "Mg", "Mg", "Mg", "Mg", "Mg", "Mg", "Mg", "Au", "Au", "Au", "Au", "Mg", "Mg", "Mg", "Mg", "Mg", "Mg", "Mg", "Mg", "Au", "Au", "Au", "Au", "Mg", "Mg", "Mg", "Mg"], "cartesian_positions_angstrom": [[6.76, 2.294, -14.886], [3.211, 2.372, -14.873], [2.669, 7.397, -14.812], [-2.22, 7.632, -14.262], [-2.128, 4.864, -13.948], [2.601, 4.859, -13.968], [0.077, 0.823, -14.01], [5.02, 0.362, -13.818], [0.248, 3.425, -13.61], [4.747, 6.275, -12.735], [6.241, 3.57, -11.846], [3.11, 3.582, -11.755], [1.483, 6.312, -11.95], [7.67, 0.91, -11.924], [-1.497, 6.29, -11.771], [1.544, 0.906, -11.764], [-3.067, 5.358, -10.295], [3.08, 5.351, -10.274], [-0.002, 5.456, -10.323], [7.697, 2.658, -10.332], [1.609, 2.654, -10.308], [0.006, 0.038, -10.297], [4.656, 2.76, -10.315], [1.615, 8.04, -10.308], [-1.606, 8.04, -10.265], [-1.511, 4.456, -9.669], [1.508, 4.474, -9.672], [-0.019, 1.836, -9.676], [4.668, 4.527, -9.631], [6.164, 1.765, -9.67], [3.156, 1.764, -9.642], [0.015, 7.234, -9.654], [3.143, 7.15, -9.659], [-3.142, 7.149, -9.628], [-1.541, 4.477, -7.77], [1.538, 4.478, -7.769], [-0.005, 1.805, -7.773], [4.663, 4.49, -7.743], [6.196, 1.787, -7.768], [3.119, 1.79, -7.752], [0.004, 7.187, -7.757], [3.114, 7.169, -7.757], [-3.116, 7.165, -7.74], [0.0, 5.387, -7.172], [7.756, 2.686, -7.176], [1.554, 2.688, -7.178], [3.099, 5.377, -7.174], [-3.098, 5.374, -7.161], [4.66, 2.694, -7.159], [1.56, 8.068, -7.168], [-1.555, 8.067, -7.167], [-0.004, 0.007, -7.17], [-0.001, 0.003, -5.271], [-1.553, 2.69, -5.276], [-3.104, 5.379, -5.266], [3.108, 0.002, -5.268], [1.55, 2.691, -5.277], [-0.001, 5.378, -5.273], [6.211, 0.003, -5.269], [4.659, 2.687, -5.265], [3.104, 5.379, -5.274], [3.105, 7.173, -4.679], [6.214, 1.794, -4.676], [4.658, 4.482, -4.678], [-3.105, 7.175, -4.679], [-0.001, 1.793, -4.678], [-1.553, 4.483, -4.677], [0.0, 7.172, -4.678], [3.102, 1.795, -4.678], [1.553, 4.483, -4.679], [3.106, 7.173, -2.781], [6.212, 1.793, -2.781], [4.659, 4.483, -2.781], [-3.106, 7.173, -2.781], [0.0, 1.793, -2.781], [-1.553, 4.483, -2.781], [0.0, 7.173, -2.781], [3.106, 1.793, -2.781], [1.553, 4.483, -2.781], [0.0, 0.0, -2.193], [-1.553, 2.69, -2.193], [-3.106, 5.38, -2.193], [3.106, 0.0, -2.193], [1.553, 2.69, -2.193], [0.0, 5.38, -2.193], [6.212, 0.0, -2.193], [4.659, 2.69, -2.193], [3.106, 5.38, -2.193], [0.0, 0.0, -0.294], [-1.553, 2.69, -0.294], [-3.106, 5.38, -0.294], [3.106, 0.0, -0.294], [1.553, 2.69, -0.294], [0.0, 5.38, -0.294], [6.212, 0.0, -0.294], [4.659, 2.69, -0.294], [3.106, 5.38, -0.294], [3.106, 7.173, 0.294], [6.212, 1.793, 0.294], [4.659, 4.483, 0.294], [-3.106, 7.173, 0.294], [0.0, 1.793, 0.294], [-1.553, 4.483, 0.294], [0.0, 7.173, 0.294], [3.106, 1.793, 0.294], [1.553, 4.483, 0.294], [3.106, 7.173, 2.193], [6.212, 1.793, 2.193], [4.659, 4.483, 2.193], [-3.106, 7.173, 2.193], [0.0, 1.793, 2.193], [-1.553, 4.483, 2.193], [0.0, 7.173, 2.193], [3.106, 1.793, 2.193], [1.553, 4.483, 2.193], [0.0, 0.0, 2.781], [-1.553, 2.69, 2.781], [-3.106, 5.38, 2.781], [3.106, 0.0, 2.781], [1.553, 2.69, 2.781], [0.0, 5.38, 2.781], [6.212, 0.0, 2.781], [4.659, 2.69, 2.781], [3.106, 5.38, 2.781], [-0.005, 0.005, 4.676], [-1.552, 2.681, 4.673], [-3.111, 5.38, 4.679], [3.106, 0.006, 4.676], [1.556, 2.689, 4.684], [0.006, 5.38, 4.678], [6.216, 0.004, 4.678], [4.655, 2.688, 4.683], [3.104, 5.38, 4.681], [3.106, 7.173, 5.276], [6.209, 1.795, 5.277], [4.65, 4.478, 5.275], [-3.108, 7.182, 5.256], [0.004, 1.795, 5.28], [-1.551, 4.475, 5.244], [0.002, 7.179, 5.259], [3.105, 1.795, 5.293], [1.56, 4.477, 5.281], [-3.108, 7.184, 7.143], [0.0, 7.18, 7.149], [-1.549, 4.473, 7.122], [4.645, 4.475, 7.178], [3.107, 1.794, 7.209], [0.006, 1.798, 7.185], [3.105, 7.175, 7.181], [6.208, 1.798, 7.18], [1.564, 4.475, 7.189], [6.221, 5.382, 7.684], [3.104, -0.013, 7.766], [9.324, 0.002, 7.767], [6.205, 0.003, 7.763], [-1.552, 2.697, 7.759], [4.666, 2.687, 7.809], [-0.009, 5.381, 7.706], [1.548, 2.684, 7.818], [3.106, 5.39, 7.79], [-3.082, 5.378, 9.538], [-1.558, 8.03, 9.666], [-4.639, 8.067, 9.667], [1.534, 8.068, 9.663], [-1.55, 2.718, 9.655], [4.687, 2.684, 9.744], [-0.021, 5.379, 9.575], [1.531, 2.678, 9.758], [3.105, 5.417, 9.724], [-3.112, 7.118, 10.274], [-1.561, 4.514, 10.238], [0.0, 7.132, 10.276], [3.113, 1.752, 10.329], [-0.066, 1.766, 10.36], [3.106, 7.255, 10.316], [4.708, 4.524, 10.249], [6.282, 1.766, 10.339], [1.514, 4.514, 10.267], [7.815, 1.092, 12.631], [3.162, 0.805, 12.718], [5.855, 5.362, 12.447], [-1.522, 3.662, 13.249], [0.46, 5.308, 12.507], [0.926, 7.858, 13.067], [-3.93, 7.891, 13.218], [4.71, 2.931, 12.887], [1.497, 2.856, 13.07], [3.135, 5.478, 12.852], [-1.51, 6.522, 14.211], [3.086, 1.167, 15.572], [7.764, -0.684, 15.079], [3.143, 3.807, 15.293], [-1.664, 4.051, 16.05], [0.578, 7.642, 15.907], [-3.72, 7.582, 16.133], [0.809, 5.039, 15.346], [5.385, 5.118, 15.141], [6.261, 1.905, 15.183], [-0.109, 1.912, 15.632], [1.758, 3.144, 17.601], [5.075, 3.169, 17.5], [3.472, 6.162, 17.693], [-1.433, 6.501, 17.4], [3.451, 4.094, 19.798], [-1.191, 3.788, 18.686], [3.439, 1.406, 19.046], [8.026, 1.154, 19.246], [1.1, 5.356, 19.209], [5.785, 5.312, 19.169], [1.055, 8.05, 18.554], [-3.57, 8.056, 18.874], [1.015, 2.529, 20.499], [5.834, 2.499, 20.451], [3.23, 6.921, 20.721], [-1.246, 6.558, 20.457], [3.59, 1.049, 21.853], [8.018, 1.39, 22.177], [3.404, 3.593, 22.292], [-1.293, 3.983, 21.477], [1.216, 7.884, 22.574], [-3.57, 7.956, 21.827], [1.132, 5.188, 22.18], [5.644, 5.256, 22.129], [1.233, 2.062, 23.508], [5.663, 2.688, 23.781]]}}], "notes_on_the_results": {"notes": ["the search could add or remove atoms at the chemical potentials given, as if from a reservoir, and the interface energy includes what that gained; had the two crystals been their only source, with pure elements left over, the same cells would give 1.95 J/m², or less if those elements reacted in turn"]}, "run_times": ["structure search with the learned potential PET-MAD (225 atoms): 1,327 s on 16 vCPUs (AMD EPYC).", "r²SCAN relaxation in our DFT code (225 atoms): 1,526 s on 16 vCPUs (Intel Xeon).", "r²SCAN single point in our DFT code (225 atoms): 1,611 s on 16 vCPUs (Intel Xeon)."]}